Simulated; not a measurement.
{"formula": "Sr2NiRhO5", "space_group": "Cc", "property": "orbital make-up of the electronic states", "method": {"name": "r²SCAN+U (U = 2.4 eV on Ni), with Löwdin's projections of the states", "program": "our DFT code", "known_error": "In our tests on eleven compounds of Cr to Ni, VASP's U, which acts on other orbitals than our DFT code's, gave the d states 1 to 9 points more of the valence edge, in one made the lowest empty state another band's, and moved the d states' centre up by up to 0.4 eV and the anion's p down by up to 0.6 in the five where those were compared, while another choice of orbitals often changes a share by 10 to 60% of itself."}, "notes": ["Our DFT code projects the states on free atoms' orbitals, made orthogonal by Löwdin's method, and our own script averages over energy, so counts and shares are approximate.", "A shell's centre is the mean energy of the middle 80% of its filled states, over all its element's atoms, and its marks are the means around their 10% and 90% points. Its count includes its share of the bonds, so a formally empty shell has one too.", "What a shell has below the lowest energy that is counted, as in the 2s bands of N, O and F, is left out, so its count can be short.", "Energies are from the valence-band top, and states are counted down to −12 eV. A shell may have gaps between its marks, so its centre is a mean and needn't be a level. Weight in a distant band can pull a mark far out, and the centre too.", "The U lowers the filled states of the shell that it acts on and raises the empty ones, so these figures depend on its size.", "The shares of the highest filled and the lowest empty state are means over any states that are degenerate with them. Those within 0.3 eV can differ, since a flatter band nearby can outweigh that state.", "The rest of the states lies in shells that aren't named, such as most elements' outer s, or in no orbital, as between the atoms. Most metals' empty p shells aren't projected on, so their neighbours' counts and shares take in part of that weight.", "The empty d shell of Sr is projected on for the shares, and not for the counts.", "The d shell of Sr is wide enough to take in part of the neighbours' states, so its weight in the filled states can be too high.", "The remaining notes are on the crystal's structure and ground state.", "r²SCAN+U can choose the wrong magnetic order, or give one to a crystal that really has none.", "With a U, an order of the d orbitals can distort a crystal far more than it really does."], "caution": "The crystal's structure or ground state is in some doubt; see the notes after the results.", "values": {"filled_shells": {"Ni 3d": {"electrons_per_atom": 8.1, "centre_eV": -3.76, "lower_mark_eV": -6.0, "upper_mark_eV": -1.2}, "Rh 4d": {"electrons_per_atom": 7.1, "centre_eV": -2.98, "lower_mark_eV": -5.8, "upper_mark_eV": -0.3}, "O 2p": {"electrons_per_atom": 5.1, "centre_eV": -2.97, "lower_mark_eV": -5.5, "upper_mark_eV": -0.9}}, "shares_within_0.3_eV_of_the_valence_band_top_percent": {"O 2p": 47, "Rh 4d": 41, "Ni 3d": 8, "Sr 4d": 2, "the rest": 3}, "shares_within_0.3_eV_of_the_conduction_band_bottom_percent": {"Rh 4d": 48, "O 2p": 40, "Ni 3d": 7, "Sr 4d": 2, "the rest": 3}, "shares_of_the_highest_filled_state_percent": {"O 2p": 45, "Rh 4d": 43, "Ni 3d": 8, "Sr 4d": 2, "the rest": 2}, "shares_of_the_lowest_empty_state_percent": {"Rh 4d": 51, "O 2p": 37, "Ni 3d": 6, "Sr 4d": 2, "the rest": 4}}, "structure": {"cell": {"a": 3.28, "b": 13.552, "c": 10.466, "beta": 90.38}, "sites": [["Sr", "4a", 0, 0.1002, 0], ["Sr", "4a", 0.0013, 0.1394, 0.3716], ["Ni", "4a", 0.0118, 0.4624, 0.2231], ["Rh", "4a", 0.0117, 0.2122, 0.6532], ["O", "4a", 0.0023, 0.2782, 0.034], ["O", "4a", 0.0074, 0.3616, 0.6788], ["O", "4a", 0.0153, 0.0659, 0.6278], ["O", "4a", 0.0207, 0.3103, 0.2724], ["O", "4a", 0.4933, 0.004, 0.3929]], "relaxed_in": "r²SCAN+U (U = 2.4 eV on Ni)", "starting_structure": "a calculated one from the Alexandria database"}, "ground_state": {"method": "r²SCAN+U", "program": "our DFT code", "energy_above_hull_meV_per_atom": 107, "magnetic_order": "antiferromagnetic"}, "notes_on_the_results": {"notes": ["The remaining notes are on the crystal's structure and ground state.", "The crystal's relaxation began in space group Cmc2_1 with 18 atoms in the primitive cell, and didn't keep that symmetry.", "The electrons with a U may settle in several states, and this is the lowest that a search found in this cell.", "The crystal has moments on Rh, which has no U, and in our tests on such compounds so narrow a gap in r²SCAN+U was typically a seventh of HSE06's.", "The ground state leaves out spin–orbit coupling, which is strong on Rh, and can change or remove the moments, and with them the order and any gap."]}, "run_times": {"this_property": ["Our DFT code, r²SCAN+U single point with density of states, 2 runs (18 atoms, 243 k-points, 1,734-point k-mesh for the density of states, spin-polarised): 15 to 18 min each on 16 vCPUs (Intel Xeon).", "Of these, the runs added for the analysis of the shells (methods run: r²SCAN+U) used 4.7 vCPU-hours.", "Of these, the runs added for the analysis of the band edges (methods run: r²SCAN+U) used 4.0 vCPU-hours.", "A calculation may also rest on runs that weren't added for it."]}}